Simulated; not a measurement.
{"formula": "RbKTe", "space_group": "Pnma", "property": "relaxed structure and formation energy", "method": {"name": "r²SCAN+rVV10", "program": "dft"}, "notes": ["A learned potential took the relaxation's first steps, and DFT finished it. No distortion of lower symmetry was looked for, except any that an order of spins or orbitals brings, so the crystal may be unstable against one.", "The values with spin–orbit coupling rest on a further run, with no atom moved. All the others leave it out.", "The hull is built from a list of measured and predicted phases of these elements, in the same method. Most of those were relaxed by a learned potential and then loosely by DFT, which in a few left the potential's cell as it was.", "The formation energy is relative to bcc Rb, bcc K and trigonal Te.", "The gap in r²SCAN+rVV10 is typically 20 to 30% too narrow, by our tests.", "With spin–orbit coupling a gap in r²SCAN+rVV10 is usually too narrow, so it needn't be nearer the real one than the gap without."], "values": {"formation_energy_eV_per_atom": -1.226, "energy_above_hull_meV_per_atom": 0, "cohesive_energy_eV_per_atom": 2.65, "band_gap_eV": 2.46, "gap_is_direct": true, "least_direct_gap_eV": 2.46, "density_g_per_cm3": 3.31, "volume_Å3_per_atom": 42.12, "magnetic_order": "none", "formation_energy_with_spin_orbit_eV_per_atom": -1.221, "band_gap_with_spin_orbit_eV": 2.29, "least_direct_gap_with_spin_orbit_eV": 2.29, "dimensions_of_bonding": 3, "is_polar": false, "nearest_neighbours_Å": {"K–Te": 3.43, "Rb–Te": 3.72}, "neighbours": {"Rb": "5 Te (1 at 3.72, 2 at 3.80 and 2 at 3.96 Å) [RbTe₅ square pyramid]", "K": "4 Te (3 at 3.43 and 1 at 3.49 Å) [KTe₄ tetrahedron, angles 100 to 118°]", "Te": "4 K (3 at 3.43 and 1 at 3.49 Å) and 5 Rb (1 at 3.72, 2 at 3.80 and 2 at 3.96 Å)"}, "lowest_mixture_of_other_formulas": [{"formula": "K2Te", "space_group": "Fm-3m", "share_of_atoms": 0.5, "formation_energy_eV_per_atom": -1.205, "structure_is_from": "the Materials Project"}, {"formula": "Rb2Te", "space_group": "Pnma", "share_of_atoms": 0.5, "formation_energy_eV_per_atom": -1.198, "structure_is_from": "the Materials Project"}], "energy_above_that_mixture_meV_per_atom": -25}, "structure": {"cell": {"a": 8.906, "b": 5.451, "c": 10.41}, "sites": [["Rb", "4c", 0.0238, 0.25, 0.1837], ["K", "4c", 0.1506, 0.25, 0.5736], ["Te", "4c", 0.2607, 0.25, 0.889]], "relaxed_in": "r²SCAN+rVV10", "before_relaxation": {"source": "a calculated one from the Alexandria database", "space_group": "Pnma", "cell": {"a": 9.124, "b": 5.478, "c": 10.625}, "sites": [["Rb", "4c", 0.0262, 0.25, 0.1776], ["K", "4c", 0.147, 0.25, 0.5718], ["Te", "4c", 0.2615, 0.25, 0.8849]]}}, "notes_on_the_results": {"notes": ["Learned potentials relaxed some other structures of this formula and put them higher, and DFT didn't calculate them. The nearest is in space group P4/nmm, and is estimated to lie about 95 meV per atom higher.", "The relaxed crystal is itself among the listed phases, one built by analogy.", "No moments survive from a start with parallel spins.", "The band gap is direct, at Γ."], "on_the_method": {"known_error": "On compounds with a large volume per atom in our tests, it missed measured formation enthalpies by 0.06 eV per atom and volumes by 1.7% on average. Its competing phases and elements may have used any of our builds. Put on one zero, their energies agreed within 0.13 meV per atom in nine of ten, but about one magnetic run in fifty ended in another state."}}, "run_times": {"relaxation_and_ground_state": ["The learned potential PET-MAD, first guess at the structure, which DFT may not use (12 atoms): 10 s on 4 vCPUs (Intel Xeon).", "r²SCAN+rVV10 single point, 2 runs (12 atoms): 8 s (12 k-points) and 14 s (24 k-points, spin-polarised) on 4 vCPUs (Intel Xeon).", "r²SCAN+rVV10 relaxation, 2 runs (12 atoms): 16 s (90 k-points, 2 steps) and 24 s (24 k-points, 6 steps) on 16 vCPUs (Intel Xeon).", "r²SCAN+rVV10 single point with band energies (12 atoms, 24 k-points, bands at 58 k-points): 12 s on 16 vCPUs (Intel Xeon).", "r²SCAN+rVV10 single point with band energies (12 atoms, 24 k-points, bands at 4 k-points): 10 s on 4 vCPUs (Intel Xeon).", "r²SCAN+rVV10+SOC single point with band energies, 2 runs (12 atoms, 12 k-points): 25 s (bands at 13 k-points) and 27 s (with a search for the band edges over many further k-points) on 16 vCPUs (Intel Xeon).", "Together these used 31 vCPU-minutes."]}}